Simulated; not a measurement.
{"formula": "BaLaInO4", "space_group": "P2_1/c", "property": "spin–orbit splittings at the band edges", "method": {"name": "r²SCAN with spin–orbit coupling", "program": "dft", "known_error": "In our tests on 11 semiconductors with no atom heavier than tellurium, r²SCAN's split-off energies were typically 5% under the measured ones (in Carrier and Wei, arXiv:cond-mat/0403409), while its gaps are usually too narrow, and its spin splittings have had only one test against measurement (Sakano et al., arXiv:1205.3005)."}, "notes": ["The bands, and so the gap, were made self-consistent with spin–orbit coupling, with no atom moved.", "The crystal has an inversion, which with time reversal keeps every level twofold, so no band's spins are split.", "Coordinates of k are in the reciprocal axes of the conventional cell.", "The remaining notes are on the crystal's structure and ground state.", "The gap in r²SCAN is typically 20 to 30% too narrow, by our tests."], "caution": "The crystal's structure or ground state is in some doubt; see the notes after the results.", "values": {"r²SCAN_gap_without_the_coupling_eV": 3.41, "r²SCAN_gap_with_the_coupling_eV": 3.41, "valence_top_at": "zone-boundary point k = (0.5, 0, 0)", "conduction_bottom_at": "Γ", "valence_spin_splitting_meV": 0, "valence_spin_splitting_coefficient_α_eV_Å": 0, "conduction_spin_splitting_meV": 0, "conduction_spin_splitting_coefficient_α_eV_Å": 0}, "structure": {"cell": {"a": 9.178, "b": 6.134, "c": 8.33, "beta": 103.15}, "sites": [["Ba", "4e", 0.1443, 0.2494, 0.0277], ["La", "4e", 0.4506, 0.7482, 0.6094], ["In", "4e", 0.1657, 0.7463, 0.2931], ["O", "4e", 0.0116, 0.0122, 0.226], ["O", "4e", 0.1756, 0.6947, 0.0456], ["O", "4e", 0.3518, 0.0001, 0.8676], ["O", "4e", 0.3773, 0.5374, 0.8302]], "relaxed_in": "r²SCAN", "starting_structure": "a guess, made by putting other elements into another crystal's structure, and relaxing or resizing it with learned potentials"}, "ground_state": {"method": "r²SCAN", "program": "dft", "energy_above_hull_meV_per_atom": 0, "magnetic_order": "none"}, "notes_on_the_results": {"notes": ["Without the coupling, neither edge is a threefold level that lies clear of the other bands, so no split-off energy is given.", "The remaining notes are on the crystal's structure and ground state.", "Learned potentials relaxed some other structures of this formula and put them higher, and DFT didn't calculate them, so one may still be lower."]}, "run_times": {"this_property": ["r²SCAN+SOC single point with band energies (28 atoms, 24 k-points, with a search for the band edges over many further k-points): 47 s on 16 vCPUs (AMD EPYC)."]}}